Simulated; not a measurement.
{"fragment": "CH4", "formula": "CH4", "covered_by": "CH3*, 5 in the cell, or 5.3 a nm²", "face": "NiAl(110)", "about": "Part of a network of reactions for the thermal atomic layer deposition of NiAl on itself. The slab was cut from the crystal at rev-vdW-DF2's lattice (a = 2.881 Å), and is 6.2 Å thick, with its lowest 50% of atoms held and Al and Ni outermost. In rev-vdW-DF2 it had the lowest surface energy of 8 endings of 5 low-index faces that aren't polar, each in its smallest cell, at chemical potentials midway between those of the film's equilibria with its two neighbouring solids. In rev-vdW-DF2's tests of this slab with Cl, CO and an adatom, a finer k-mesh than the energies' moved an energy of adsorption by up to 0.02 eV (1.2%), a wider cell (where the site was the same) by 0.01 eV (1.1%), and more held layers by 0.04 eV (2.9%), where the percentages are of those energies' mean size.", "method": "Plane-wave PAW DFT in our DFT code. rev-vdW-DF2 made the structures and vibrations, from starts that learned potentials proposed, and r²SCAN+rVV10, optB88-vdW and RPBE are single points on those structures. optB88-vdW is close kin to rev-vdW-DF2, so their agreement shows little. RPBE has no dispersion, so it binds large fragments too weakly, to the slab and to each other. A star marks what is adsorbed. Energies are electronic, with no zero-point energy unless they say so. PET-MAD ran with D3 dispersion. The slab is Al32Ni32, with its lowest 32 atoms held, in a cell of 0.94 nm² by 25 Å, with a dipole correction. Its k-mesh is 2×2 shifted for structures and 3×3 for energies, which are extrapolated from a Gaussian smearing of 0.2 eV. Each energy had a search for lower electronic states. rev-vdW-DF2's also tested for a magnet, and the other methods have spin only where it found one. In a bond or a structure the slab's atoms are marked (s) and the layer's (l), and z is from the slab's highest atom under the layer alone. Atoms count as bonded within 1.22 times the sum of their covalent radii plus 0.1 Å, and hollows of different stacking aren't told apart. Wavenumbers are with the slab held still, so by the reduced mass the stretch of a bond to one of its atoms is too low, by up to about half where that atom is much the lighter. The layer is held still too, so the stretch of a heavy atom's bond to one of its light atoms can be several times too low. The layer's copies are spectators, and whatever the equation names is added to them. Every structure has that same count, which stay whole on the slab but are arranged anew, and its energy is taken against the layer alone, as its own search arranged it, which needn't be the lowest way. What is added can squeeze the spectators into the rest of a small cell, which can cost more than on a wide face at this coverage. Only a metal atom that is added, bare or in a complex, may bond to spectators, and not if one of its ligands is their like. Any other bond to one counts as another species, and so as another step. Whether such a layer would form, or last at a process's temperature, isn't tested here.", "the_layer_alone_in_rev-vdW-DF2": {"copies_by_their_bonds": {"C to 1 Al and 2 Ni": 2, "C to 1 Al": 2, "C to 1 Al and 1 Ni": 1}}, "known_errors": ["Against 9 binding energies of H, O and small molecules on Ru, Rh and Ir, derived from measurements, the mean absolute error was 0.33 eV (29% of the mean size) in rev-vdW-DF2, 0.49 (43%) in r²SCAN+rVV10, 0.33 (29%) in optB88-vdW and 0.29 (25%) in RPBE. In rev-vdW-DF2, all of them were too strong. RPBE's error is mostly that of NH₃ and two alkanes, which it binds too weakly or not at all. In rev-vdW-DF2, 7 differences between them of over 0.2 eV (0.61 on average) were 25% off, and 100% had the right sign. So rev-vdW-DF2 missed our pass mark (0.2 eV and 25%, with differences under 50% off and 85% right in sign). Trends between faces are barely tested. No measured case had a halogen, a precursor or a large ligand, or was on Mo or a compound.", "That check is of clean faces. Among spectators only two values were checked, water's binding among O on Ru and CO's barrier to burning among O on Rh (with 0.44 of a layer, against the measured 0.5), and the mean absolute error was 0.18 eV (20% of the mean size) in rev-vdW-DF2, 0.33 (37%) in r²SCAN+rVV10, 0.18 (21%) in optB88-vdW and 0.27 (30%) in RPBE. These are too few for a pass.", "A lower arrangement may exist. A fragment that is no step's reactant has seldom had such a start.", "Of 161 random states and tops on covered faces, a search twice as long from another seed found one lower by over 0.1 eV for 29 (18%), by 1.12 eV at most, and only a higher one for 25. It found one for 1 of the 2 that had none.", "In 14 random cases with no spin in the narrower cells, VASP's r²SCAN+rVV10 gave the saddles' heights over their two ends within 0.008 eV of this program's on average (1.0% of their mean size), and 0.04 eV at worst."], "search": "The learned potential PET-MAD relaxed 56 starts, and then 32 changes to the lowest. Another learned potential relaxed the lowest again. DFT relaxed 5 of the proposed structures.", "reaction": "CH4(g) → CH4*", "its_energy_eV": {"covered": {"rev-vdW-DF2": -0.17, "r²SCAN+rVV10": -0.17, "optB88-vdW": -0.22, "RPBE": 0.07, "range": "0.29 eV, 184% of their mean size (0.05 eV without RPBE)", "signs": "differ, but only by RPBE's"}, "clean": {"rev-vdW-DF2": -0.11, "r²SCAN+rVV10": -0.12, "optB88-vdW": -0.15, "RPBE": 0.05}}, "rise_from_the_clean_face_eV": {"rev-vdW-DF2": -0.05, "r²SCAN+rVV10": -0.04, "optB88-vdW": -0.08, "RPBE": 0.02, "range": "0.10 eV, of values near zero (0.04 eV without RPBE)", "signs": "too near zero to tell"}, "in_rev-vdW-DF2": {"bonded": "it lies clear of the slab", "bonded_on_the_clean_face": "no bond to the slab", "bonds_to_the_slab_Å": "none, and the nearest contact is 3.40 Å", "own_bonds_Å": {"C1–H2": 1.1, "C1–H3": 1.1, "C1–H4": 1.1, "C1–H5": 1.1}, "bader_charge_e": -0.02, "bader_charges_e": {"C1": -0.01, "H2": -0.02, "H3": 0.0, "H4": 0.0, "H5": -0.0}, "work_function_eV": {"the_layer_alone": 4.12, "with_it": 4.1}, "wavenumbers_cm-1": "32 38 62 73 87 105 1282 1285 1292 1501 1504 2936 3035 3044 3053", "to_the_nearest_spectators_Å": ["H2–H(l) 2.48", "H3–H(l) 2.74", "H4–H(l) 2.75"], "structure_Å": "C1 0.00 0.00 3.51; H2 -0.93 0.41 3.09; H3 -0.11 -1.08 3.64; H4 0.83 0.19 2.81; H5 0.21 0.48 4.47; H(l) -2.91 1.71 2.34; H(l) -0.11 -3.44 2.25; H(l) 0.67 2.77 1.87"}, "run_times": ["a search for a fragment's layers with the learned potential PET-MAD (128 atoms): 3,520 s on 16 vCPUs (AMD EPYC).", "anneals by molecular dynamics, and relaxations with a learned potential, and not DFT (84 atoms): 90 s on one shared H100.", "relaxations with a learned potential, and not DFT, 2 runs (84 to 89 atoms): 1 to 2 s each on one shared H100.", "rev-vdW-DF2 relaxation of a slab in our DFT code, 9 runs (84 to 89 atoms): 40 to 372 s each on 16 vCPUs (AMD EPYC, Intel Xeon).", "rev-vdW-DF2 single point on a slab in our DFT code, with a search for lower electronic states, 4 runs (84 to 89 atoms): 19 to 292 s each on 16 vCPUs (AMD EPYC, Intel Xeon).", "a search for a fragment's poses with the learned potential PET-MAD (69 atoms): 105 s on 16 vCPUs (AMD EPYC).", "a search for a fragment's poses among spectators with the learned potential PET-MAD (89 atoms): 264 s on 16 vCPUs (AMD EPYC).", "r²SCAN+rVV10 single point on a slab in our DFT code, with a search for lower electronic states, 2 runs (84 to 89 atoms): 84 to 225 s each on 16 vCPUs (Intel Xeon).", "optB88-vdW single point on a slab in our DFT code, with a search for lower electronic states, 2 runs (84 to 89 atoms): 34 to 46 s each on 16 vCPUs (AMD EPYC).", "RPBE single point on a slab in our DFT code, with a search for lower electronic states, 2 runs (84 to 89 atoms): 21 to 31 s each on 16 vCPUs (AMD EPYC).", "rev-vdW-DF2 force constants of an adsorbate by finite differences in our DFT code (89 atoms): 657 s on 16 vCPUs (Intel Xeon)."]}